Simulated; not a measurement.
{"formula": "CoAs3", "space_group": "Im-3", "property": "relaxed structure and ground state", "method": {"name": "PBE", "program": "VASP 6.6.1", "in_general": "The crystal is relaxed with density functional theory in VASP, a plane-wave PAW code, using PBE, a GGA functional, with spin. DFT starts from a learned potential's guess (PET-MAD or PET-OMat) where that lies near the starting structure, and from the starting structure too where the guess goes far. A few collinear magnetic orders are tried wherever a moment survives, and the relaxation keeps the starting symmetry unless such an order lowers it. All this is at 0 K, for perfectly ordered crystals, without zero-point energy, spin–orbit coupling, a Hubbard U or long-range dispersion forces. VASP gives the energies, forces and stresses, and our own optimiser moves the atoms and the cell, with the stress corrected for the finite cutoff."}, "values": {"volume_Å3_per_atom": 17.68, "density_g_per_cm3": 6.66, "formation_energy_eV_per_atom": -0.301, "band_gap_eV": 0.0, "magnetic_order": "none"}, "structure": {"cell": {"a": 8.27}, "sites": [["Co", "8c", 0.25, 0.25, 0.25], ["As", "24g", 0, 0.1517, 0.3414]], "relaxed_in": "PBE", "starting_structure": "a measured one from the Crystallography Open Database", "before_relaxation": {"space_group": "Im-3", "cell": {"a": 8.195}, "sites": [["Co", "8c", 0.25, 0.25, 0.25], ["As", "24g", 0, 0.1503, 0.3431]]}}, "measured": ["Measured at an unlisted temperature: a = 8.195 Å (Mandel and Donohue, Acta Crystallographica B 27, 2288, 1971; COD 2106188). The relaxed volume is 2.8% larger. In the measured cell, the relaxed fractional coordinates put every atom within 0.02 Å of its measured place."], "notes_on_the_results": {"notes": ["Relaxed CoAs₃: space group Im-3, 16 atoms in the primitive cell, 17.68 Å³ per atom, 6.66 g/cm³", "Neighbours: Co has 6 As at 2.35 Å [CoAs₆ octahedron, angles 85 to 95°]. As has 2 Co at 2.35 Å and 2 As at 2.51 and 2.62 Å.", "Formation energy: −0.301 eV per atom, from ferromagnetic hcp Co (space group P6_3/mmc) and grey As (space group R-3m).", "Magnetism: no moments. No lower state came from starting with parallel spins.", "Band gap (PBE): none, or under 0.05 eV, as the valence and conduction bands touch or nearly do. The density of states at the Fermi level, averaged over about 0.1 eV, is under 0.02 per eV per atom."]}, "run_times": {"this_calculation": ["VASP, PBE single point, 4 runs (16 atoms): from 43 s (3×3×3 k-mesh, spin-polarised, light settings) to 1.7 min (6×6×6 k-mesh) on 32 vCPUs, summing to 5.0 min.", "The learned potential PET-OMat, finite-difference Hessian to precondition DFT's relaxation (16 atoms): 9 s on 4 vCPUs (Intel Xeon).", "VASP, PBE relaxation (16 atoms, 5×5×5 k-mesh, 3 steps): 1.7 min on 32 vCPUs (Intel Xeon).", "VASP, PBE single point with band energies (16 atoms, 6×6×6 k-mesh, bands at 122 k-points): 8.2 min on 32 vCPUs (AMD EPYC).", "Together these used 8.0 vCPU-hours."]}}